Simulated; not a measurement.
{"formula": "SrDy2S4", "space_group": "Pnma", "property": "lattice thermal conductivity", "of": {"temperature_K": 300}, "method": {"name": "the phonons' Boltzmann equation with three-phonon, four-phonon and isotope scattering, and wave-like tunnelling between branches, on forces from r²SCAN", "program": "Our DFT code, phono3py 4.13 and FourPhonon 1.3, with our own scripts for the force constants", "known_error": "In our test of r²SCAN near 300 K on 44 crystals that are bonded in three dimensions, it lay typically 13% above single crystals' measured values and 50% above polycrystals', and one in ten was off by a factor of 2."}, "notes": ["The crystal is taken as perfectly ordered, and any mixing of its elements on one kind of site, as in a solid solution, would usually lower the conductivity, and greatly if their masses differ widely.", "The conductivity is a mean over directions, for the perfect lattice as it is at 0 K, whether or not that survives to this temperature.", "The force constants were fitted to the forces in 50 randomly displaced supercells, with Born charges found by perturbation theory in our DFT code with r²SCAN.", "The strongest bonds set the cubic forces' share, which says little of a loosely held atom.", "The carriers' medians are weighted by the heat that each mode carries, and that of the free path needn't be the product of the other two. These medians follow whichever modes still carry the heat, so more scattering can raise them.", "The carriers' speed along a direction is only its part that way, and the figures that name no direction are of the mean.", "Branches are counted from the lowest at each wavevector.", "The phonons' mesh has 195 wavevectors, and a listed mode's share of the heat is that of all its equivalent wavevectors together. The modes nearest Γ also stand for the longer waves that the mesh misses, so their shares, and those of the lowest frequencies, depend on the mesh.", "Tunnelling between branches is in the conductivity, and is left out of the shares of the heat and of the medians.", "The 4f levels of Dy, which scatter phonons and hold heat in a real crystal, are left out.", "An element's sites are numbered in the order in which the structure lists them.", "Wavevectors q are in the reciprocal axes of the conventional cell.", "Our tests of these vibrations against measurement had no crystal with a partly filled 4f shell in the core.", "The remaining notes are on the crystal's structure and ground state.", "Dy is calculated as trivalent, with its 4f electrons held in the core, so their moment and levels are left out. Its PAW file is pslibrary's, regenerated with an added f projector that was set by agreement with VASP.", "The gap in r²SCAN is usually too narrow, but the 4f levels that are left out, above all Pr's and Tb's, can really lie inside a wide gap, and make the real one narrower still."], "structure": {"cell": {"a": 12.018, "b": 3.986, "c": 14.331}, "sites": [["Sr", "4c", 0.2421, 0.25, 0.1619], ["Dy", "4c", 0.0674, 0.25, 0.3897], ["Dy", "4c", 0.0813, 0.25, 0.8992], ["S", "4c", 0.0859, 0.25, 0.5783], ["S", "4c", 0.2929, 0.25, 0.8259], ["S", "4c", 0.3704, 0.25, 0.5272], ["S", "4c", 0.4767, 0.25, 0.284]], "relaxed_in": "r²SCAN", "starting_structure": "a calculated one from the Materials Project"}, "values": {"conductivity_W_per_m_K": 2.3, "conductivity_by_axis_W_per_m_K": {"a": 1.3, "b": 3.7, "c": 1.9}, "isotopically_pure_conductivity_W_per_m_K": 2.3, "conductivity_in_100_nm_grains_W_per_m_K": 1.6, "conductivity_by_axis_within_one_100_nm_grain_W_per_m_K": {"a": 0.94, "b": 2.6, "c": 1.2}, "frequency_below_which_heat_is_carried_in_100_nm_grains_cm-1": {"50%": 53, "90%": 118}, "percent_of_heat_by_the_lowest_three_branches_in_100_nm_grains": 40, "lattice_thermal_diffusivity_mm2_per_s": 1.4, "isochoric_heat_capacity_MJ_per_m3_K": 1.58, "heat_carriers": {"median_free_path_nm": 34, "median_speed_km_per_s": 2.2, "median_lifetime_ps": 11, "percent_of_heat_capacity_that_carries_half_the_heat": 0.64}, "heat_carriers_along_the_best_direction": {"median_speed_km_per_s": 1.6, "median_lifetime_ps": 8.5, "percent_of_heat_capacity_that_carries_half_the_heat": 0.78}, "heat_carriers_along_the_worst_direction": {"median_speed_km_per_s": 1.6, "median_lifetime_ps": 15, "percent_of_heat_capacity_that_carries_half_the_heat": 0.34}, "frequency_below_which_heat_is_carried_cm-1": {"50%": 42, "90%": 104}, "percent_of_heat_by_frequency_cm-1": {"0 to 40": 48, "40 to 60": 20, "60 to 80": 14, "80 to 100": 6, "100 to 120": 5, "120 to 140": 2, "over 140": 5}, "percent_of_heat_by_branch": {"1": 15, "2": 22, "3": 14, "4": 6, "5": 6, "6": 4, "7 to 84": 32}, "modes_that_carry_the_most_heat": [{"branch": 3, "at": "q = (0, 1/13, 0)", "equivalent_wavevectors": 2, "frequency_cm-1": 32, "speed_km_per_s": 4.9, "lifetime_ps": 57, "percent_of_heat": 7.1}, {"branch": 2, "at": "q = (1/5, 1/13, 1/3)", "equivalent_wavevectors": 8, "frequency_cm-1": 30, "speed_km_per_s": 2.5, "lifetime_ps": 38, "percent_of_heat": 4.0}, {"branch": 2, "at": "q = (0, 1/13, 1/3)", "equivalent_wavevectors": 4, "frequency_cm-1": 27, "speed_km_per_s": 2.5, "lifetime_ps": 55, "percent_of_heat": 3.5}, {"branch": 4, "at": "q = (0, 0, 1/3)", "equivalent_wavevectors": 2, "frequency_cm-1": 38, "speed_km_per_s": 4.3, "lifetime_ps": 24, "percent_of_heat": 3.1}, {"branch": 3, "at": "q = (1/5, 1/13, 0)", "equivalent_wavevectors": 4, "frequency_cm-1": 38, "speed_km_per_s": 4.3, "lifetime_ps": 18, "percent_of_heat": 2.8}, {"branch": 6, "at": "q = (1/5, 1/13, 1/3)", "equivalent_wavevectors": 8, "frequency_cm-1": 52, "speed_km_per_s": 3.8, "lifetime_ps": 10, "percent_of_heat": 2.6}, {"branch": 5, "at": "q = (1/5, 0, 1/3)", "equivalent_wavevectors": 4, "frequency_cm-1": 42, "speed_km_per_s": 4.0, "lifetime_ps": 13, "percent_of_heat": 2.1}, {"branch": 5, "at": "q = (0, 1/13, 1/3)", "equivalent_wavevectors": 4, "frequency_cm-1": 49, "speed_km_per_s": 4.4, "lifetime_ps": 10, "percent_of_heat": 2.1}], "heat_capacity_weighted_anharmonic_linewidth_percent_of_frequency": 2.2, "cubic_forces_at_classical_thermal_displacements_percent_of_harmonic": 18, "four_phonon_percent_of_heat_carrying_phonons_scattering": 8, "tunnelling_percent_of_conductivity": 8}, "ground_state": {"method": "r²SCAN", "program": "our DFT code", "energy_above_hull_meV_per_atom": 0, "magnetic_order_without_4f_moments": "none"}, "notes_on_the_results": {"notes": ["The conductivity would be 9% higher without four-phonon scattering, and 1% lower in the relaxation-time approximation.", "Our own correction for the longest sound waves, which phono3py's mesh samples poorly, gives 16% of the conductivity.", "The grains' walls are taken to scatter every phonon. The conductivity in grains includes 0.18 W/(m K) of tunnelling, which was calculated again with the walls' scattering added to the modes' widths. The values by axis within one grain include tunnelling.", "Tunnelling isn't calculated again for the mean values without four-phonon scattering and with one isotope of each element, but is held at 0.18 W/(m K).", "By the fitted force constants, the lowest optical mode at Γ is 41 cm⁻¹, moving the atoms mostly along a, with 69% of its kinetic energy on Dy (44% on Dy1 and 26% on Dy2), 20% on S and 10% on Sr; and the lowest mode of the waves that double the cell, at q = (0, 0, 1/2), is 25 cm⁻¹, moving the atoms mostly along a, with 62% of its kinetic energy on Dy (33% on Dy1 and 29% on Dy2), 23% on S and 15% on Sr. Under 40 cm⁻¹ the fit can be off by tens of cm⁻¹, and can hide a weak instability. A mode can be low because its atoms are heavy, so these shares needn't show which atom is held most loosely.", "A separate calculation of its harmonic spectrum, by frozen waves, found no imaginary mode at its own wavevectors."]}, "run_times": {"this_property": ["Drawing of randomly displaced supercells: 2 s on 4 vCPUs (AMD EPYC).", "Our DFT code, r²SCAN single point, 54 runs: from 18 s (84 atoms, 4 k-points) to 98 s (140 atoms, 2×2×2 k-mesh) on 16 vCPUs (AMD EPYC), summing to 33 min.", "Our DFT code, r²SCAN DFPT permittivity and Born charges with their ground state (28 atoms, 24 k-points, 160-point k-mesh for the field's response in a reduced basis): 12 min on 16 vCPUs (AMD EPYC).", "phono3py and FourPhonon, phonon Boltzmann transport with three-phonon scattering and randomly sampled four-phonon processes, after a fit of force constants to given forces (28 atoms, 195 three-phonon q-points): 15 min on 16 vCPUs (Intel Xeon).", "Together these used 16 vCPU-hours."]}}